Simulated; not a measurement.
{"material": "amorphous SiO₂/largely crystalline HfO₂ with an oxide layer of 75% Ti and 25% V", "family": "dipole layers between amorphous silica and largely crystalline hafnia", "design": {"dopant": "V", "codopant": "Ti", "share": 75}, "added_cations_1e14_per_cm2": {"Ti": 5.44, "V": 1.81}, "method": "Learned potentials made this structure. NEP89 quenched the two films, and PET-MAD relaxed them, and then, with every mass set to 25 u, melted the middle of the stack at 5000 K, held it at 3200 K for 4.5 ps, cooled it to 1400 K in 9 ps and then to 100 K, and relaxed it. r²SCAN at 500 eV (PAW, Γ point, dipole correction) then relaxed it for up to 12 steps, towards 0.12 eV/Å. Atoms tagged 0 stayed where the potentials put them, and those tagged 2 moved as one body. The undoped stacks' and crystalline oxides' values were calculated beforehand in the DFT code, with the same PAW files. A threshold shift is the vacuum step of a blank, which is the same stack with a layer of HfO₂, less this stack's.", "check_against_measurements": "This method missed its check: for six elements, differences between mean shifts were 0.32 V off, where 0.25 was allowed and predicting no change gives 0.44. That supports a large change's direction, and not its size. The other quantities are unchecked. Measured with Ti alone, in other stacks: about +0.25 V for 1 nm of its oxide (Maeng et al., Applied Physics Letters 96, 082905, 2010). No measured shift was compared for V.", "limits": "There is no silicon channel, gate metal or fixed charge, and the layer was put at the interface by hand. The potentials have no explicit long-range electrostatics. PET-MAD's energies favour large dipoles more than r²SCAN's do, so it probably exaggerates differences between layers. The slab's free faces can set its gap. The melt's height is fixed by an assumed volume for each oxide, which the added thickness mostly repeats.", "note": "This is one small glass. Its step scatters from glass to glass by 0.6 to 1.2 V, depending on the layer, so only the mean of many is a prediction. A state's shares are as the DFT code divides it among the atoms, and another division would give other shares.", "zero_of_the_shifts": "The blank only adds HfO₂ to HfO₂, which should shift nothing, yet its vacuum step lies 0.26 ± 0.05 V from that of the stack with no layer, for an unknown cause. So the zero of these shifts is unsure by about that much, and those from the blank were mostly more negative than the measured ones. This layer's mean shift is negative from the blank and positive from the stack with no layer, so the calculation doesn't show which way it moves a threshold.", "threshold_shift_of_all_cells_V": {"mean": -0.18, "standard_error": 0.066, "cells": 126, "mean_from_the_stack_with_no_layer": 0.095}, "r2SCAN": {"vacuum_step_hafnia_less_silica_eV": -1.014, "slab_gap_eV": 2.626, "highest_filled_state_shares": {"O": 0.95, "Si": 0.0, "Hf": 0.03, "V": 0.0, "Ti": 0.02}, "lowest_empty_state_shares": {"O": 0.25, "Si": 0.01, "Hf": 0.0, "V": 0.45, "Ti": 0.3}, "threshold_shift_V": -0.536, "largest_force_left_eV_per_angstrom": 0.092, "dopants": {"Ti": {"effective_coordination_number": 4.34, "oxygen_bond_angstrom": 1.857, "share_of_its_oxygens_on_Si": 0.24, "share_of_its_oxygens_on_Hf": 0.29}, "V": {"effective_coordination_number": 3.9, "oxygen_bond_angstrom": 1.714, "share_of_its_oxygens_on_Si": 0.25, "share_of_its_oxygens_on_Hf": 0.12}}, "Si_O_Si_bridges": 44, "oxygens_on_one_Si": 8, "O_O_bonds": 0}, "structure_from_the_learned_potentials": {"cell_angstrom": [10.5, 10.5, 29.0], "elements": "O O Si O O O O O O O Si O O O Si Si O O Si Si O O Si Si O O Si O Si Si O Si Si Si Si Si O Si Si O Si O Si O O O O O Si O O O O O O Si O O O O O O O Si O O Si O O O O O Hf O O Hf O O O O O Hf Hf Hf O Hf O O O O Hf O O O Hf O O Hf Hf O O O O O O O Hf O O O Hf Hf Hf O O O O O O O O Hf O O O Hf Hf Hf O Hf O Hf O O Hf O O O O Hf Hf Hf O O O V O O O O O V O O O O Ti O O Ti Ti O Ti O O O O Ti Ti", "tags": "0101110100101101000010010111110001110000000001010000111101111101111110002112122122111122222122111122112112122111211221212211211212222112112212211111111111111111111111111", "positions_angstrom": [[8.918, 8.432, 8.25], [2.739, 0.316, 12.019], [9.775, 1.052, 7.016], [6.65, 9.292, 9.771], [8.98, 9.0, 10.778], [5.07, 0.553, 10.867], [4.837, 8.443, 7.848], [0.1, 7.127, 10.215], [6.283, 1.078, 8.464], [0.777, 1.049, 6.429], [5.49, 8.619, 12.904], [5.702, 6.305, 5.42], [0.704, 9.605, 9.519], [4.963, 6.487, 9.847], [7.134, 6.383, 6.292], [0.647, 0.884, 15.302], [3.78, 4.45, 5.165], [2.109, 9.531, 5.304], [1.842, 8.138, 6.146], [5.511, 2.351, 7.818], [6.91, 8.416, 12.199], [2.535, 3.349, 7.119], [4.111, 5.93, 5.816], [8.119, 5.08, 10.079], [6.579, 3.515, 7.596], [0.442, 9.759, 15.55], [0.686, 0.753, 9.619], [3.994, 4.49, 11.303], [9.996, 8.519, 9.607], [7.541, 8.281, 10.705], [4.159, 5.885, 7.44], [8.142, 3.76, 7.318], [2.794, 3.078, 8.688], [1.576, 1.417, 12.269], [2.394, 4.288, 11.222], [10.47, 6.152, 11.561], [8.94, 2.442, 6.717], [2.239, 0.499, 6.002], [9.228, 8.556, 6.66], [8.087, 7.658, 5.89], [5.133, 6.892, 8.283], [8.111, 5.044, 6.293], [3.501, 2.99, 5.854], [4.367, 2.756, 8.887], [4.866, 2.257, 6.344], [0.404, 1.126, 11.177], [2.849, 6.98, 5.497], [6.632, 4.444, 10.39], [3.508, 9.333, 8.178], [3.264, 0.193, 7.284], [6.653, 6.576, 7.834], [2.259, 8.384, 7.715], [7.74, 6.735, 10.209], [1.441, 5.459, 11.754], [2.101, 2.924, 12.038], [3.836, 10.056, 11.154], [0.204, 7.961, 6.202], [2.153, 4.208, 9.61], [7.511, 1.092, 10.963], [5.796, 5.801, 12.369], [4.286, 8.639, 11.838], [10.08, 6.786, 12.999], [8.663, 4.085, 8.829], [6.414, 0.4, 9.962], [3.318, 9.628, 9.711], [9.358, 5.006, 11.124], [5.33, 5.295, 10.917], [1.949, 1.684, 9.146], [6.025, 2.025, 13.316], [9.102, 10.183, 6.407], [2.8, 1.732, 5.072], [9.939, 0.973, 8.636], [10.338, 8.076, 23.502], [5.064, 10.446, 20.27], [6.96, 2.502, 18.261], [6.837, 2.828, 23.504], [10.406, 5.249, 18.307], [1.59, 4.122, 23.876], [3.338, 1.353, 22.114], [1.555, 5.216, 20.292], [10.336, 9.328, 21.918], [3.338, 2.827, 23.502], [5.188, 1.315, 18.587], [10.3, 9.092, 19.819], [10.225, 10.48, 18.317], [8.668, 6.581, 18.339], [8.588, 1.683, 23.928], [3.338, 6.604, 22.116], [6.839, 6.603, 22.116], [8.586, 9.372, 23.876], [8.588, 5.491, 22.403], [2.288, 8.397, 17.67], [10.338, 6.606, 22.112], [1.586, 1.681, 23.926], [1.386, 1.22, 18.371], [5.403, 4.66, 15.323], [4.431, 3.277, 17.907], [10.36, 3.877, 19.764], [3.338, 8.077, 23.503], [5.087, 1.681, 23.928], [1.642, 7.962, 20.101], [5.134, 9.94, 13.798], [10.337, 1.354, 22.116], [1.086, 1.202, 13.777], [8.579, 7.98, 20.002], [5.088, 6.931, 23.928], [5.203, 6.446, 18.42], [6.837, 9.327, 21.92], [10.337, 4.078, 21.922], [4.817, 8.021, 19.643], [6.794, 9.042, 19.778], [8.598, 1.271, 18.754], [6.839, 8.076, 23.503], [5.195, 5.253, 20.225], [10.272, 4.517, 15.051], [5.083, 4.122, 23.877], [8.584, 4.123, 23.878], [5.471, 1.728, 16.223], [6.838, 1.354, 22.116], [5.111, 2.634, 20.156], [8.59, 6.931, 23.928], [5.088, 0.241, 22.403], [8.61, 10.474, 20.316], [1.844, 2.806, 19.553], [3.337, 4.077, 21.918], [3.492, 3.978, 19.714], [6.873, 3.862, 19.826], [1.586, 0.242, 22.401], [6.883, 7.612, 18.288], [5.087, 5.492, 22.404], [5.087, 9.371, 23.876], [8.586, 0.242, 22.403], [6.837, 4.076, 21.92], [7.736, 0.379, 13.959], [3.244, 9.328, 19.779], [1.586, 9.372, 23.874], [3.274, 5.621, 18.418], [8.528, 5.228, 20.098], [3.338, 9.326, 21.919], [10.338, 2.827, 23.504], [1.469, 6.546, 18.674], [1.587, 5.492, 22.404], [1.586, 6.931, 23.928], [8.588, 2.695, 20.191], [5.484, 7.531, 14.155], [7.484, 1.555, 12.705], [9.729, 1.632, 15.522], [4.635, 7.178, 16.652], [7.619, 3.285, 15.868], [3.368, 0.377, 18.389], [2.931, 8.871, 15.098], [1.567, 8.513, 16.068], [1.52, 0.027, 20.216], [8.809, 6.693, 16.305], [5.921, 9.714, 16.157], [6.874, 0.041, 18.448], [6.243, 5.715, 14.103], [10.208, 2.477, 18.29], [8.62, 2.773, 13.061], [4.697, 8.534, 15.583], [5.947, 3.546, 16.683], [0.933, 7.038, 15.661], [9.674, 6.2, 14.803], [7.963, 5.472, 14.145], [6.665, 5.01, 18.022], [10.322, 7.757, 18.261], [1.7, 1.355, 16.412], [6.115, 0.577, 14.929], [9.049, 3.193, 14.867]]}, "structure_after_r2SCAN": {"cell_angstrom": [10.5, 10.5, 29.0], "elements": "O O Si O O O O O O O Si O O O Si Si O O Si Si O O Si Si O O Si O Si Si O Si Si Si Si Si O Si Si O Si O Si O O O O O Si O O O O O O Si O O O O O O O Si O O Si O O O O O Hf O O Hf O O O O O Hf Hf Hf O Hf O O O O Hf O O O Hf O O Hf Hf O O O O O O O Hf O O O Hf Hf Hf O O O O O O O O Hf O O O Hf Hf Hf O Hf O Hf O O Hf O O O O Hf Hf Hf O O O V O O O O O V O O O O Ti O O Ti Ti O Ti O O O O Ti Ti", "tags": "0101110100101101000010010111110001110000000001010000111101111101111110002112122122111122222122111122112112122111211221212211211212222112112212211111111111111111111111111", "positions_angstrom": [[8.918, 8.432, 8.25], [2.755, 0.382, 11.984], [9.775, 1.052, 7.016], [6.711, 9.34, 9.759], [9.066, 9.025, 10.749], [5.101, 0.607, 10.851], [4.837, 8.443, 7.848], [0.178, 7.148, 10.106], [6.283, 1.078, 8.464], [0.777, 1.049, 6.429], [5.608, 8.81, 12.879], [5.702, 6.305, 5.42], [0.753, 9.634, 9.475], [4.982, 6.515, 9.846], [7.134, 6.383, 6.292], [0.689, 1.152, 15.257], [3.78, 4.45, 5.165], [2.109, 9.531, 5.304], [1.842, 8.138, 6.146], [5.511, 2.351, 7.818], [7.018, 8.542, 12.178], [2.535, 3.349, 7.119], [4.111, 5.93, 5.816], [8.171, 5.122, 10.081], [6.579, 3.515, 7.596], [0.485, 10.032, 15.507], [0.695, 0.773, 9.606], [4.068, 4.538, 11.329], [10.048, 8.546, 9.56], [7.616, 8.333, 10.678], [4.159, 5.885, 7.44], [8.142, 3.76, 7.318], [2.794, 3.078, 8.688], [1.599, 1.493, 12.213], [2.471, 4.357, 11.193], [10.563, 6.23, 11.484], [8.94, 2.442, 6.717], [2.239, 0.499, 6.002], [9.228, 8.556, 6.66], [8.087, 7.658, 5.89], [5.133, 6.892, 8.283], [8.111, 5.044, 6.293], [3.501, 2.99, 5.854], [4.367, 2.756, 8.887], [4.866, 2.257, 6.344], [0.41, 1.162, 11.153], [2.849, 6.98, 5.497], [6.692, 4.498, 10.452], [3.508, 9.333, 8.178], [3.264, 0.193, 7.284], [6.653, 6.576, 7.834], [2.259, 8.384, 7.715], [7.784, 6.778, 10.2], [1.526, 5.54, 11.712], [2.139, 2.986, 11.966], [3.866, 10.111, 11.144], [0.204, 7.961, 6.202], [2.22, 4.26, 9.587], [7.55, 1.15, 10.964], [5.84, 5.996, 12.345], [4.364, 8.734, 11.865], [10.204, 6.972, 12.873], [8.663, 4.085, 8.829], [6.454, 0.439, 9.969], [3.351, 9.635, 9.713], [9.443, 5.075, 11.089], [5.387, 5.368, 10.942], [1.95, 1.707, 9.14], [6.144, 2.225, 13.3], [9.102, 10.183, 6.407], [2.8, 1.732, 5.072], [9.939, 0.973, 8.636], [10.543, 8.588, 23.368], [5.298, 10.938, 20.139], [7.144, 2.956, 18.173], [7.042, 3.341, 23.371], [10.617, 5.722, 18.167], [1.796, 4.634, 23.743], [3.543, 1.865, 21.981], [1.728, 5.725, 20.168], [10.541, 9.84, 21.785], [3.543, 3.339, 23.369], [5.395, 1.745, 18.454], [10.514, 9.577, 19.685], [10.441, 10.959, 18.198], [8.9, 7.063, 18.205], [8.793, 2.195, 23.795], [3.543, 7.116, 21.983], [7.044, 7.115, 21.983], [8.791, 9.884, 23.743], [8.793, 6.003, 22.27], [2.518, 8.776, 17.424], [10.544, 7.118, 21.979], [1.792, 2.193, 23.793], [1.591, 1.695, 18.253], [5.555, 4.946, 15.175], [4.582, 3.67, 17.774], [10.568, 4.364, 19.632], [3.543, 8.59, 23.37], [5.292, 2.193, 23.794], [1.869, 8.47, 19.913], [5.274, 10.162, 13.72], [10.542, 1.867, 21.982], [1.08, 1.373, 13.71], [8.801, 8.472, 19.863], [5.293, 7.443, 23.795], [5.405, 6.917, 18.324], [7.042, 9.839, 21.786], [10.542, 4.59, 21.788], [5.015, 8.528, 19.494], [7.017, 9.524, 19.639], [8.808, 1.757, 18.614], [7.044, 8.588, 23.37], [5.404, 5.744, 20.109], [10.448, 4.783, 14.943], [5.288, 4.634, 23.744], [8.789, 4.635, 23.745], [5.71, 2.104, 16.169], [7.043, 1.866, 21.983], [5.314, 3.117, 20.026], [8.795, 7.443, 23.795], [5.293, 0.753, 22.27], [8.811, 10.968, 20.178], [2.04, 3.303, 19.431], [3.542, 4.59, 21.785], [3.703, 4.432, 19.599], [7.075, 4.333, 19.712], [1.791, 0.754, 22.268], [7.09, 8.056, 18.178], [5.292, 6.004, 22.271], [5.292, 9.884, 23.743], [8.791, 0.754, 22.27], [7.042, 4.588, 21.787], [7.815, 0.583, 14.003], [3.462, 9.824, 19.683], [1.791, 9.884, 23.741], [3.481, 6.066, 18.33], [8.722, 5.724, 19.942], [3.543, 9.838, 21.786], [10.543, 3.339, 23.371], [1.689, 7.002, 18.529], [1.792, 6.004, 22.271], [1.791, 7.443, 23.795], [8.802, 3.184, 20.056], [5.647, 7.784, 14.158], [7.593, 1.705, 12.683], [9.796, 1.941, 15.497], [4.789, 7.407, 16.507], [7.818, 3.708, 15.832], [3.557, 0.839, 18.281], [2.958, 9.091, 14.818], [1.662, 8.797, 15.906], [1.72, 0.528, 20.09], [8.929, 7.026, 16.156], [5.732, 10.084, 16.18], [7.109, 0.482, 18.278], [6.426, 6.004, 14.034], [10.423, 2.96, 18.162], [8.737, 2.917, 12.977], [4.683, 8.806, 15.494], [6.117, 3.963, 16.619], [1.049, 7.29, 15.582], [9.815, 6.452, 14.692], [8.151, 5.642, 14.008], [6.793, 5.426, 17.888], [10.537, 8.24, 18.102], [1.814, 1.655, 16.278], [6.174, 0.861, 14.9], [9.168, 3.513, 14.762]]}, "run_times": ["melt and quench of 2 cells with the learned potential PET-MAD, 64 runs (169 atoms): 1,965 to 6,290 s each on 4 vCPUs (AMD EPYC, Intel Xeon).", "r²SCAN relaxation, 128 runs (169 atoms): 113 to 1,026 s each on 16 vCPUs (AMD EPYC, Intel Xeon).", "HSE06 single point, 4 runs (169 atoms): 698 to 1,092 s each on 16 vCPUs (AMD EPYC, Intel Xeon)."]}